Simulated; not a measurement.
{"formula": "CuAuF6", "space_group": "R-3", "property": "band gap", "method": {"name": "HSE06, without phonons or spin–orbit coupling, but for the values that name the coupling", "program": "dft", "known_error": "In our tests on 44 magnetic insulators of 3d metals, HSE06 missed the measured gap, mostly an edge of absorption, by 0.7 eV on average, and was usually too wide."}, "notes": ["The least direct gap is taken within one spin.", "HSE06's band edges were sought on its k-mesh, at points where the ground state's bands lie at or near their edges, and where its own levels pointed to a narrower gap. So a place that symmetry doesn't fix is usually taken from those bands, and is only rough.", "HSE06 can hold up moments and open a false gap in a compound of more than divalent copper that is really a metal.", "That is with the moments along c, and is only an estimate, since a magnet's band edges may be other states in the two methods.", "Coordinates of k are in the reciprocal axes of the conventional cell.", "The remaining notes are on the crystal's structure and ground state.", "r²SCAN can choose the wrong magnetic order, or give one to a crystal that really has none."], "structure": {"cell": {"a": 5.113, "c": 13.816}, "sites": [["Cu", "3a", 0, 0, 0], ["Au", "3b", 0, 0, 0.5], ["F", "18f", 0.0136, 0.3806, 0.7467]], "relaxed_in": "r²SCAN", "starting_structure": "a calculated one from the Open Quantum Materials Database"}, "values": {"band_gap_eV": 1.26, "gap_type": "indirect", "valence_top_at": "zone-boundary point k = (0.5, 0, 0.5)", "conduction_bottom_at": "near k = (0.36, −0.33, 0.79)", "least_direct_gap_eV": 1.45, "least_direct_gap_at": "zone-boundary point k = (0.5, 0, 0.5)", "band_gap_with_spin_orbit_eV": 1.21}, "ground_state": {"method": "r²SCAN", "program": "dft", "energy_above_hull_meV_per_atom": 41, "band_gap_eV": 0.3, "band_gap_with_spin_orbit_eV": 0.24, "magnetic_order": "ferrimagnetic"}, "notes_on_the_results": {"notes": ["Both edges belong to the spin of the negative moments.", "The gap with spin–orbit coupling is HSE06's, less the 0.05 eV that the coupling takes from the gap in r²SCAN on this structure.", "The coupling changes the ground state's gap, and its direct gaps on average, by so little that the bands are taken not to be inverted by it."]}, "run_times": {"this_property": ["HSE06 single point with band energies (8 atoms, 4×4×4 k-mesh, bands at 6 k-points, spin-polarised): 24 s on 16 vCPUs (AMD EPYC)."]}}